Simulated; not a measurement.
{"fragment": "Si(CH3)3", "formula": "SiC3H9", "face": "Ru(0001)", "about": "Part of a network of reactions for the thermal atomic layer deposition of Ru on itself. The slab was cut from the crystal at rev-vdW-DF2's lattice (a = 2.711, c = 4.276 Å), and is 6.4 Å thick, with its lowest 50% of atoms held. In rev-vdW-DF2's tests of this slab with Cl, CO and an adatom, a finer k-mesh than the energies' moved an energy of adsorption by up to 0.01 eV (0.5%), a wider cell (where the site was the same) by 0.01 eV (0.6%), and more held layers by 0.07 eV (3.3%), where the percentages are of those energies' mean size.", "method": "Plane-wave PAW DFT. rev-vdW-DF2 made the structures and vibrations, from starts that learned potentials proposed, and r²SCAN+rVV10, optB88-vdW and RPBE are single points on those structures. optB88-vdW is close kin to rev-vdW-DF2, so their agreement shows little, and RPBE has no dispersion, so it binds large fragments too weakly. A star marks what is adsorbed. Each fragment is alone in its cell on a clean face, where a film that grows is crowded and rough. Energies are electronic, with no zero-point energy unless they say so. The slab is Ru64, with its lowest 32 atoms held, in a cell of 1.02 nm² by 25 Å, with a dipole correction. Its k-mesh is 2×2 shifted for structures and 3×3 shifted for energies, which are extrapolated from a Gaussian smearing of 0.2 eV. Each energy had a search for lower electronic states. rev-vdW-DF2's also tested for a magnet, and the other methods have spin only where it found one. Free molecules and solids were relaxed in rev-vdW-DF2 too, in cells and meshes of their own, and each method has one cutoff for them and the slab. Atoms count as bonded within 1.22 times the sum of their covalent radii plus 0.1 Å, and hollows of different stacking aren't told apart. Wavenumbers are with the slab held still, so by the reduced mass the stretch of a bond to one of its atoms is too low, by up to about half where that atom is much the lighter.", "search": "The learned potential PET-MAD relaxed 112 starts, which were made by docking it at random sites. It then tried 64 changes to the lowest. Another learned potential relaxed 144 more starts. DFT relaxed 5 of the proposed structures.", "known_errors": ["Against 9 binding energies of H, O and small molecules on Ru, Rh and Ir, derived from measurements, the mean absolute error was 0.33 eV (29% of the mean size) in rev-vdW-DF2, 0.49 (43%) in r²SCAN+rVV10, 0.33 (29%) in optB88-vdW and 0.29 (25%) in RPBE. In rev-vdW-DF2, all of them were too strong. RPBE's error is mostly that of NH₃ and two alkanes, which it binds too weakly or not at all. In rev-vdW-DF2, 7 differences between them of over 0.2 eV (0.61 on average) were 25% off, and 100% had the right sign. So rev-vdW-DF2 missed our pass mark (0.2 eV and 25%, with differences under 50% off and 85% right in sign). Trends between faces are barely tested. No measured case had a halogen, a precursor or a large ligand, or was on Mo or a compound.", "A random 75 early fragments were searched again, about three times as hard and from another seed. In rev-vdW-DF2 that found a state over 0.1 eV lower (3% of a mean formation energy) in 6 of them, by at most 0.8 eV. The larger ones among them had had about 50 to 65 starts on PET-MAD, where later ones have 112."], "formation_energy_eV": {"reaction": "3 CH4(g) + SiH4(g) → Si(CH3)3* + 3.5 H2(g)", "rev-vdW-DF2": -0.53, "r²SCAN+rVV10": -0.76, "optB88-vdW": -0.42, "RPBE": 1.02, "range": "1.78 eV, 261% of their mean size (0.34 eV without RPBE)", "signs": "differ, but only by RPBE's"}, "in_rev-vdW-DF2": {"bonded": "C to 1 Ru (×2); Si to 3 Ru", "bonds_to_the_slab_Å": {"C1–Ru(s)": [2.52], "Si5–Ru(s)": [2.44, 2.71, 2.71], "C6–Ru(s)": [2.53]}, "own_bonds_Å": {"C1–Si5": 1.93, "Si5–C6": 1.93, "Si5–C10": 1.9}, "bader_charge_e": 0.13, "bader_charges_e": {"C1": -0.72, "Si5": 2.06, "C6": -0.72, "C10": -0.67}, "work_function_eV": {"clean": 5.3, "with_it": 4.5}, "d_band_centre_of_the_bonded_atoms_when_clean_eV": -1.46, "largest_move_of_a_slab_atom_Å": 0.08, "wavenumbers_cm-1": "56 74 94 123 192 199 205 222 228 266 276 317 556 601 649 665 691 695 757 805 809 1212 1264 1277 1287 1304 1384 1397 1397 1406 2532 2535 2919 2941 2944 3006 3020 3023 3031", "poses_and_their_eV_above_it_on_the_structures_mesh": [["C to 1 Ru (×2); Si to 3 Ru", 0.0], ["Si to 3 Ru", 0.0], ["Si to 3 Ru; C to 1 Ru (×2)", 0.01]], "structure_Å": "C1 0.00 0.00 2.59; H2 -0.46 0.69 3.32; H3 0.20 -0.98 3.05; H4 -0.86 -0.20 1.88; Si5 1.71 0.78 2.12; C6 1.56 2.64 2.60; H7 0.74 2.71 3.34; H8 1.31 3.49 1.89; H9 2.51 2.95 3.05; C10 2.85 0.09 3.47; H11 2.94 -1.00 3.38; H12 2.43 0.33 4.46; H13 3.86 0.53 3.39; Ru(s) 0.04 0.16 0.08; Ru(s) 2.80 0.15 0.02; Ru(s) 1.42 2.54 0.08"}, "run_times": ["a search for a fragment's poses with the learned potential PET-MAD (77 atoms): 475 s on 16 vCPUs (Intel Xeon).", "relaxations with a learned potential, and not DFT (77 atoms): 25 s on one shared H100.", "rev-vdW-DF2 relaxation of a slab, 6 runs (64 to 77 atoms): 29 to 152 s each on 16 vCPUs (AMD EPYC, Intel Xeon).", "rev-vdW-DF2 single point on a slab, with a search for lower electronic states, 3 runs (64 to 77 atoms): 18 to 1,386 s each on 16 vCPUs (AMD EPYC, Intel Xeon).", "r²SCAN+rVV10 single point on a slab, with a search for lower electronic states, 2 runs (64 to 77 atoms): 115 to 215 s each on 16 vCPUs (AMD EPYC).", "optB88-vdW single point on a slab, with a search for lower electronic states, 2 runs (64 to 77 atoms): 35 to 199 s each on 16 vCPUs (AMD EPYC, Intel Xeon).", "RPBE single point on a slab, with a search for lower electronic states, 2 runs (64 to 77 atoms): 31 to 63 s each on 16 vCPUs (AMD EPYC).", "rev-vdW-DF2 force constants of an adsorbate by finite differences in the DFT code, 3 runs (77 atoms): 365 to 733 s each on 16 vCPUs (AMD EPYC, Intel Xeon)."]}